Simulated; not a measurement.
{"formula": "Ba2MnMoO6", "space_group": "Fm-3m", "property": "Bader charges", "method": {"name": "r²SCAN+U (U = 1.7 eV on Mn and 2.7 eV on Mo), with Bader's analysis of the density", "program": "our DFT code", "known_error": "In our tests on over 100 crystals, our DFT code's and VASP's mean charges of an element differed by 0.01 e in the median, and by about 0.3 e at most, in perchlorates, where our DFT code's match a calculation with all the electrons."}, "notes": ["A Bader charge is not an oxidation state: in a salt it's usually smaller, and in an alloy it also counts how the atoms share the space.", "Our own script averages the atoms' charges, and gives any maximum of the density on a bond between two like atoms of a non-metal or metalloid to those atoms.", "The remaining notes are on the crystal's structure and ground state.", "In our tests on oxides of divalent Mn or Ni, the gap in r²SCAN with a U was mostly too narrow, by up to 1.8 eV.", "r²SCAN+U can choose the wrong magnetic order, or give one to a crystal that really has none."], "values": {"mean_charges_e": {"Ba": 1.61, "Mn": 1.57, "Mo": 2.88, "O": -1.28}, "mean_basin_volumes_Å3": {"Ba": 21.6, "Mn": 9.4, "Mo": 8.2, "O": 12.8}}, "structure": {"cell": {"a": 8.202}, "sites": [["Ba", "8c", 0.25, 0.25, 0.25], ["Mn", "4a", 0, 0, 0], ["Mo", "4b", 0.5, 0.5, 0.5], ["O", "24e", 0.2653, 0, 0]], "relaxed_in": "r²SCAN+U (U = 1.7 eV on Mn and 2.7 eV on Mo)", "starting_structure": "a measured one from the Crystallography Open Database"}, "ground_state": {"method": "r²SCAN+U", "program": "our DFT code", "energy_above_hull_meV_per_atom": 0, "magnetic_order": "antiferromagnetic"}, "run_times": {"this_property": ["Our DFT code, r²SCAN+U single point with Bader charges (20 atoms, 256 k-points, spin-polarised): 22 s on 16 vCPUs (AMD EPYC)."]}}